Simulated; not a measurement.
{"material": "amorphous Al₁O₁.₂₉N₀.₁₄ on monolayer WSe₂", "family": "amorphous insulators on monolayer channels", "design": {"channel": "WSe2", "host": "Al", "guest": null, "share": 0.5, "nitrogen": 0.1}, "what": "one periodic stack of amorphous Al₁O₁.₂₉N₀.₁₄ and monolayer WSe₂, with two interfaces", "formula": "Al61W12H8N9O82Se24", "method": "A stack is periodic, with one perfect trigonal prismatic sheet of 12 formula units between the two faces of a film of the insulator. The film was melted and quenched alone by the learned potential PET-MAD, with every mass set to 25 u, and four hydrogens on each face, which extra anions balance (two H₂O in an oxide). Restraints kept it within 21 Å, the anions apart, and each hydrogen on an anion near its face. That potential, with D3's dispersion, laid the sheet on the film and set the stack's height. Then r²SCAN+rVV10 relaxed its atoms for up to about eight steps at Γ, and r²SCAN at one other k-point lined up the sheet and the film's middle by the potentials at their atoms. The insulator's edges are medians over 6 cells of the glass alone, which PET-MAD quenched and r²SCAN relaxed. They are from PBE0 with 1/ε∞ of exact exchange, in one snapshot of PET-MAD's zero-point and 300 K vibrations. The sheet is cut from the 2H crystal, as r²SCAN+rVV10 relaxes that. Its edges are the free sheet's in HSE06, each moved as spin–orbit coupling moves r²SCAN's. The code is our DFT code, but for the crystal, the spin–orbit shifts and the glass's ε∞, which are VASP's.", "check_against_measurements": {"summary": "This method failed its check, against 20 barriers for holes by photoemission on MoS₂ and WS₂ of one or more layers. A change of insulator was 1.31 eV off (root mean square), where 0.5 was allowed and predicting no change gives 1.28. The values were 1.0 eV off, and the worst, one each of TiO₂ and ZnO, 2.5 eV. Three changes of channel on silica were 0.95 eV off, against 0.57. Six conduction edges by internal photoemission were from 0.4 eV too low to 1.4 eV too high. These figures are from before hydrogen was tethered to the anions in the melt. The channel's gap, which the barrier for electrons subtracts, is unchecked, as are the density, the permittivity and the bonds.", "properties": {}}, "caveats": ["The barriers rest on the dipoles of the film's faces, which the potential and the assumed amount of hydrogen set, and the standard errors leave that out. The potential feels no long-range field, and nothing keeps a film unpolarised. So a stack's barriers are for the film's middle, between faces whose own can differ by 2 eV. An insulator that is grown on a sheet may meet it quite differently, and its screening of the sheet's gap isn't included.", "A stack has a gap if r²SCAN gives it over 0.3 eV at its one k-point. The others are averaged in, and the mean is unsound if they are the majority.", "By our own rule, a cell is partly crystallised if its cations' strongest Bragg peak is over half a perfect crystal's. Glassy ones have 0.15 to 0.4 of it, and some lie between.", "The hybrid's gaps of these glasses can miss those of real films by about 2 eV either way. Silica's is 9.9 eV against a measured 8.9 (Afanas'ev and Stesmans, 2000).", "The quick quench leaves defects in some films, such as molecules of water, or silicon with under four anions."], "this_stack": {"electron_barrier_ev": 1.171, "hole_barrier_ev": 3.545, "r2scan_gap_at_one_k_point_ev": 2.133}, "mean_of_all_stacks": {"electron_barrier_ev": 1.203, "hole_barrier_ev": 3.514, "percent_with_a_gap": 100.0}, "partly_crystallised": false, "strongest_bragg_peak_of_the_cations": 0.237, "closest_pair_across_without_hydrogen": {"atoms": "Se–Al", "angstrom": 2.6}, "hydrogens_on_no_anion": 0, "quench_ps": 13.8, "structure_from_learned_potential": {"lattice_angstrom": [[11.424, 0.0, 0.0], [-5.712, 9.894, 0.0], [0.0, 0.0, 25.728]], "sites_fractional": [["W", 0.1502, 0.6496, 0.0732], ["Se", 0.8166, 0.3171, 0.0082], ["Se", 0.8165, 0.3173, 0.1362], ["W", 0.3168, 0.9828, 0.0733], ["Se", 0.9837, 0.6509, 0.0088], ["Se", 0.9835, 0.6485, 0.1384], ["W", 0.1499, 0.1501, 0.0742], ["Se", 0.8169, 0.8156, 0.0096], ["Se", 0.816, 0.8169, 0.1391], ["W", 0.3165, 0.4838, 0.0738], ["Se", 0.983, 0.1481, 0.0091], ["Se", 0.9833, 0.1509, 0.138], ["W", 0.483, 0.8166, 0.0735], ["Se", 0.1514, 0.4835, 0.0082], ["Se", 0.149, 0.4826, 0.1381], ["W", 0.4837, 0.3165, 0.0738], ["Se", 0.1462, 0.9806, 0.0105], ["Se", 0.1506, 0.9832, 0.1384], ["W", 0.65, 0.6502, 0.0741], ["Se", 0.3175, 0.3172, 0.01], ["Se", 0.3167, 0.3168, 0.1386], ["W", 0.8164, 0.9824, 0.0738], ["Se", 0.4835, 0.6499, 0.0094], ["Se", 0.483, 0.6506, 0.1386], ["W", 0.6491, 0.1495, 0.0726], ["Se", 0.3168, 0.8165, 0.0085], ["Se", 0.3165, 0.8166, 0.1382], ["W", 0.8166, 0.4845, 0.073], ["Se", 0.4823, 0.1499, 0.0086], ["Se", 0.4832, 0.149, 0.1379], ["W", 0.9815, 0.8148, 0.0747], ["Se", 0.6489, 0.4835, 0.0088], ["Se", 0.6501, 0.4831, 0.1383], ["W", 0.9845, 0.3173, 0.0727], ["Se", 0.6503, 0.9823, 0.0085], ["Se", 0.6498, 0.9843, 0.1375], ["Al", 0.2232, 0.1764, 0.3473], ["Al", 0.7581, 0.5646, 0.4693], ["O", 0.2434, 0.9729, 0.636], ["Al", 0.5632, 0.2249, 0.3354], ["O", 0.6101, 0.8536, 0.7249], ["O", 0.6012, 0.7237, 0.428], ["Al", 0.129, 0.1136, 0.9119], ["N", 0.4148, 0.9128, 0.6759], ["O", 0.6816, 0.3022, 0.382], ["O", 0.081, 0.7771, 0.3886], ["Al", 0.5125, 0.5447, 0.4179], ["O", 0.2473, 0.4487, 0.8164], ["O", 0.0991, 0.5684, 0.427], ["Al", 0.4726, 0.7094, 0.4728], ["Al", 0.1438, 0.9259, 0.5047], ["Al", 0.4763, 0.0667, 0.5208], ["O", 0.0864, 0.1815, 0.5084], ["Al", 0.7891, 0.9427, 0.8701], ["Al", 0.9364, 0.0287, 0.7721], ["Al", 0.3606, 0.1133, 0.8595], ["Al", 0.3679, 0.055, 0.6892], ["Al", 0.0802, 0.9481, 0.6262], ["Al", 0.2311, 0.5541, 0.5852], ["Al", 0.4649, 0.9224, 0.425], ["Al", 0.1228, 0.4483, 0.3898], ["O", 0.5684, 0.027, 0.4757], ["Al", 0.8213, 0.2208, 0.6104], ["O", 0.2537, 0.4122, 0.5565], ["O", 0.8375, 0.7395, 0.4786], ["N", 0.8253, 0.0409, 0.4399], ["N", 0.1837, 0.2988, 0.7247], ["O", 0.91, 0.0611, 0.7059], ["Al", 0.4314, 0.7993, 0.7221], ["Al", 0.2944, 0.4676, 0.6937], ["O", 0.0506, 0.9477, 0.4544], ["Al", 0.7409, 0.9763, 0.6845], ["Al", 0.9081, 0.1684, 0.3847], ["O", 0.3986, 0.2054, 0.3519], ["O", 0.4523, 0.9975, 0.8625], ["O", 0.2768, 0.3065, 0.3022], ["Al", 0.01, 0.1299, 0.5686], ["O", 0.2005, 0.4843, 0.6458], ["O", 0.5946, 0.1063, 0.3033], ["O", 0.2397, 0.506, 0.343], ["Al", 0.2449, 0.354, 0.4911], ["Al", 0.5904, 0.3849, 0.8104], ["O", 0.7603, 0.1618, 0.5453], ["O", 0.856, 0.9849, 0.5439], ["Al", 0.5644, 0.63, 0.8742], ["O", 0.3185, 0.8911, 0.3084], ["O", 0.5294, 0.446, 0.563], ["O", 0.9434, 0.6226, 0.7117], ["O", 0.0836, 0.5137, 0.5423], ["O", 0.1281, 0.9978, 0.3306], ["O", 0.3883, 0.5311, 0.4656], ["O", 0.7671, 0.4557, 0.7937], ["O", 0.7453, 0.0895, 0.8656], ["Al", 0.7923, 0.6208, 0.8117], ["Al", 0.2891, 0.3711, 0.8685], ["Al", 0.3399, 0.6291, 0.8039], ["Al", 0.3062, 0.2475, 0.7591], ["O", 0.3141, 0.9266, 0.4118], ["O", 0.2898, 0.1007, 0.734], ["O", 0.3561, 0.7618, 0.4583], ["O", 0.1042, 0.7509, 0.4978], ["O", 0.3157, 0.2465, 0.8286], ["O", 0.5729, 0.2452, 0.5209], ["O", 0.7789, 0.9237, 0.8023], ["O", 0.5867, 0.9075, 0.2641], ["O", 0.1042, 0.1127, 0.6219], ["Al", 0.8565, 0.5057, 0.653], ["Al", 0.6075, 0.1162, 0.8344], ["N", 0.9741, 0.9655, 0.884], ["O", 0.6813, 0.7897, 0.8986], ["O", 0.7638, 0.4933, 0.5278], ["O", 0.8518, 0.8434, 0.3762], ["Al", 0.7118, 0.5501, 0.5832], ["O", 0.8437, 0.1845, 0.243], ["N", 0.2589, 0.6802, 0.8652], ["O", 0.5979, 0.8333, 0.5173], ["O", 0.15, 0.2701, 0.9064], ["O", 0.9412, 0.3377, 0.3779], ["Al", 0.094, 0.3392, 0.7817], ["O", 0.2769, 0.1088, 0.916], ["Al", 0.4443, 0.3705, 0.3181], ["N", 0.0672, 0.1534, 0.385], ["Al", 0.9121, 0.766, 0.7218], ["N", 0.7494, 0.6876, 0.7547], ["O", 0.8148, 0.3723, 0.7004], ["O", 0.6435, 0.1418, 0.7693], ["Al", 0.0584, 0.1932, 0.6719], ["Al", 0.5398, 0.3865, 0.6846], ["O", 0.5158, 0.5118, 0.3542], ["Al", 0.7222, 0.0193, 0.5015], ["O", 0.5706, 0.3463, 0.285], ["Al", 0.601, 0.7646, 0.5781], ["N", 0.5623, 0.9062, 0.3734], ["O", 0.8524, 0.5736, 0.4152], ["Al", 0.3151, 0.8774, 0.6141], ["Al", 0.1909, 0.7483, 0.4374], ["Al", 0.6559, 0.7683, 0.7724], ["O", 0.2211, 0.941, 0.8344], ["O", 0.0337, 0.8967, 0.5593], ["O", 0.4187, 0.5044, 0.9011], ["O", 0.6383, 0.5353, 0.8483], ["O", 0.4924, 0.3713, 0.7521], ["Al", 0.2163, 0.9086, 0.3528], ["O", 0.3387, 0.2757, 0.4809], ["Al", 0.4988, 0.3466, 0.5042], ["O", 0.3084, 0.0141, 0.5197], ["O", 0.2179, 0.7151, 0.592], ["Al", 0.3138, 0.8534, 0.8373], ["O", 0.69, 0.4928, 0.6486], ["O", 0.8384, 0.047, 0.3297], ["Al", 0.5635, 0.982, 0.6316], ["O", 0.974, 0.2231, 0.6163], ["O", 0.8169, 0.3681, 0.599], ["Al", 0.0391, 0.4508, 0.4805], ["O", 0.5416, 0.2347, 0.8449], ["O", 0.9282, 0.6274, 0.6003], ["O", 0.4188, 0.4327, 0.6591], ["Al", 0.938, 0.7756, 0.4174], ["Al", 0.8373, 0.4075, 0.4062], ["O", 0.4323, 0.6372, 0.5866], ["Al", 0.9702, 0.9939, 0.3457], ["O", 0.6483, 0.8851, 0.6262], ["O", 0.1232, 0.3736, 0.4522], ["O", 0.4702, 0.9761, 0.5779], ["Al", 0.7051, 0.883, 0.3961], ["Al", 0.0454, 0.8844, 0.831], ["Al", 0.7546, 0.3263, 0.5318], ["Al", 0.6722, 0.2108, 0.7082], ["Al", 0.4037, 0.4672, 0.5924], ["O", 0.7234, 0.7108, 0.5738], ["O", 0.0087, 0.9227, 0.7684], ["O", 0.589, 0.4716, 0.4557], ["O", 0.9502, 0.7128, 0.8386], ["Al", 0.7279, 0.0722, 0.2852], ["O", 0.3586, 0.7979, 0.7815], ["Al", 0.0604, 0.6552, 0.5585], ["O", 0.9935, 0.1769, 0.8062], ["O", 0.362, 0.6181, 0.7303], ["O", 0.5262, 0.2175, 0.6795], ["O", 0.9455, 0.8503, 0.6638], ["N", 0.7109, 0.1141, 0.662], ["Al", 0.4806, 0.9231, 0.3156], ["Al", 0.8635, 0.834, 0.5367], ["O", 0.024, 0.4419, 0.7745], ["Al", 0.9045, 0.4788, 0.7537], ["Al", 0.0114, 0.0807, 0.4527], ["O", 0.5154, 0.6841, 0.8157], ["O", 0.862, 0.3702, 0.4737], ["H", 0.2532, 0.4413, 0.3225], ["H", 0.8222, 0.2333, 0.2179], ["H", 0.6552, 0.4212, 0.2738], ["H", 0.5897, 0.8257, 0.2593], ["H", 0.1575, 0.614, 0.8652], ["H", 0.9414, 0.8858, 0.9095], ["H", 0.2911, 0.6694, 0.9008], ["H", 0.8288, 0.1504, 0.8464]]}, "structure_after_r2scan": {"lattice_angstrom": [[11.424, 0.0, 0.0], [-5.712, 9.894, 0.0], [0.0, 0.0, 25.728]], "sites_fractional": [["W", 0.1333, 0.7225, 0.0773], ["Se", 0.799, 0.3883, 0.0124], ["Se", 0.7992, 0.3874, 0.1422], ["W", 0.301, 0.0546, 0.077], ["Se", 0.9654, 0.7214, 0.0125], ["Se", 0.9662, 0.7207, 0.1427], ["W", 0.1329, 0.2244, 0.0775], ["Se", 0.7986, 0.8886, 0.013], ["Se", 0.7982, 0.8883, 0.1431], ["W", 0.2999, 0.5544, 0.0775], ["Se", 0.9657, 0.2215, 0.0119], ["Se", 0.9677, 0.2228, 0.1422], ["W", 0.4651, 0.8876, 0.0771], ["Se", 0.1333, 0.555, 0.0124], ["Se", 0.1327, 0.5549, 0.1421], ["W", 0.4653, 0.3875, 0.0775], ["Se", 0.1295, 0.0542, 0.0147], ["Se", 0.1331, 0.0553, 0.1418], ["W", 0.6324, 0.7217, 0.0775], ["Se", 0.2996, 0.3887, 0.0124], ["Se", 0.2997, 0.3885, 0.1429], ["W", 0.8003, 0.0559, 0.0778], ["Se", 0.466, 0.7209, 0.0122], ["Se", 0.4655, 0.7214, 0.1423], ["W", 0.6319, 0.2217, 0.0772], ["Se", 0.2995, 0.8881, 0.0117], ["Se", 0.2997, 0.8884, 0.1424], ["W", 0.7994, 0.5549, 0.0776], ["Se", 0.4662, 0.222, 0.012], ["Se", 0.4654, 0.2207, 0.1424], ["W", 0.9629, 0.8858, 0.0782], ["Se", 0.6324, 0.5547, 0.0125], ["Se", 0.6323, 0.5544, 0.1424], ["W", 0.9661, 0.3877, 0.0771], ["Se", 0.633, 0.0549, 0.0124], ["Se", 0.6318, 0.055, 0.1419], ["Al", 0.2254, 0.1604, 0.3459], ["Al", 0.7615, 0.5497, 0.4681], ["O", 0.2502, 0.9596, 0.6342], ["Al", 0.5654, 0.2115, 0.3354], ["O", 0.6136, 0.8373, 0.7249], ["O", 0.604, 0.7079, 0.4273], ["Al", 0.1359, 0.0905, 0.915], ["N", 0.4182, 0.8957, 0.6749], ["O", 0.6844, 0.2886, 0.3818], ["O", 0.0842, 0.7622, 0.387], ["Al", 0.5152, 0.5292, 0.417], ["O", 0.2509, 0.4295, 0.8165], ["O", 0.1016, 0.5525, 0.4257], ["Al", 0.4755, 0.6936, 0.4724], ["Al", 0.1482, 0.9107, 0.5035], ["Al", 0.4809, 0.0496, 0.5195], ["O", 0.0892, 0.1659, 0.5069], ["Al", 0.7958, 0.9241, 0.8703], ["Al", 0.9411, 0.0125, 0.7718], ["Al", 0.3653, 0.0927, 0.8592], ["Al", 0.3723, 0.0385, 0.6882], ["Al", 0.0861, 0.9325, 0.6249], ["Al", 0.2344, 0.5377, 0.5842], ["Al", 0.4679, 0.9054, 0.4228], ["Al", 0.1253, 0.4328, 0.3885], ["O", 0.5711, 0.0091, 0.4738], ["Al", 0.825, 0.2047, 0.6096], ["O", 0.257, 0.3962, 0.5556], ["O", 0.841, 0.7244, 0.4775], ["N", 0.8282, 0.024, 0.4383], ["N", 0.1875, 0.2811, 0.7238], ["O", 0.9139, 0.0436, 0.7052], ["Al", 0.4343, 0.7811, 0.7212], ["Al", 0.2973, 0.4503, 0.6926], ["O", 0.0549, 0.932, 0.4531], ["Al", 0.7444, 0.9595, 0.6842], ["Al", 0.9107, 0.1516, 0.3832], ["O", 0.4011, 0.1918, 0.3514], ["O", 0.4568, 0.9778, 0.8611], ["O", 0.2782, 0.2902, 0.3008], ["Al", 0.0142, 0.1148, 0.5675], ["O", 0.2041, 0.4698, 0.6451], ["O", 0.5939, 0.0907, 0.3043], ["O", 0.2417, 0.4909, 0.3415], ["Al", 0.2487, 0.3387, 0.4902], ["Al", 0.5925, 0.3652, 0.8099], ["O", 0.7638, 0.1453, 0.5441], ["O", 0.8611, 0.9689, 0.5428], ["Al", 0.5683, 0.6115, 0.874], ["O", 0.3202, 0.8708, 0.3061], ["O", 0.5335, 0.4296, 0.5616], ["O", 0.9474, 0.6062, 0.711], ["O", 0.0882, 0.4987, 0.541], ["O", 0.1309, 0.982, 0.3282], ["O", 0.3924, 0.5155, 0.4652], ["O", 0.7696, 0.4374, 0.7922], ["O", 0.7494, 0.0709, 0.8652], ["Al", 0.7943, 0.6024, 0.8103], ["Al", 0.2925, 0.3508, 0.869], ["Al", 0.3441, 0.6103, 0.8035], ["Al", 0.3097, 0.2299, 0.7588], ["O", 0.3178, 0.9101, 0.4092], ["O", 0.2931, 0.0839, 0.7327], ["O", 0.3591, 0.7456, 0.4568], ["O", 0.1081, 0.7355, 0.4963], ["O", 0.3218, 0.2288, 0.8284], ["O", 0.5764, 0.2284, 0.5192], ["O", 0.7841, 0.9069, 0.8023], ["O", 0.5975, 0.9023, 0.2616], ["O", 0.1081, 0.0963, 0.6205], ["Al", 0.8604, 0.4902, 0.6524], ["Al", 0.6123, 0.0984, 0.8342], ["N", 0.9794, 0.9459, 0.8841], ["O", 0.6876, 0.7702, 0.898], ["O", 0.766, 0.4766, 0.5262], ["O", 0.8552, 0.8274, 0.3745], ["Al", 0.717, 0.5343, 0.5824], ["O", 0.8472, 0.1983, 0.2493], ["N", 0.2662, 0.6625, 0.8651], ["O", 0.6012, 0.8177, 0.5166], ["O", 0.1572, 0.2471, 0.9079], ["O", 0.9439, 0.3213, 0.3771], ["Al", 0.0987, 0.3225, 0.7812], ["O", 0.2816, 0.082, 0.9163], ["Al", 0.4459, 0.3557, 0.3165], ["N", 0.0695, 0.1362, 0.3835], ["Al", 0.9178, 0.7509, 0.7214], ["N", 0.7544, 0.6726, 0.7537], ["O", 0.8191, 0.356, 0.6993], ["O", 0.647, 0.1249, 0.7687], ["Al", 0.0622, 0.1756, 0.6711], ["Al", 0.5429, 0.3694, 0.6837], ["O", 0.5155, 0.4959, 0.3532], ["Al", 0.7258, 0.0032, 0.5003], ["O", 0.5727, 0.3311, 0.2845], ["Al", 0.6054, 0.7488, 0.5773], ["N", 0.5651, 0.888, 0.3713], ["O", 0.8569, 0.5587, 0.4144], ["Al", 0.3201, 0.8623, 0.6126], ["Al", 0.194, 0.7325, 0.4357], ["Al", 0.6601, 0.7519, 0.7724], ["O", 0.2249, 0.922, 0.8329], ["O", 0.0381, 0.8798, 0.5581], ["O", 0.4217, 0.487, 0.9008], ["O", 0.6405, 0.5162, 0.847], ["O", 0.496, 0.3535, 0.7512], ["Al", 0.2188, 0.8909, 0.3503], ["O", 0.3423, 0.26, 0.4799], ["Al", 0.5031, 0.3307, 0.5028], ["O", 0.3127, 0.9963, 0.5187], ["O", 0.2222, 0.6996, 0.5906], ["Al", 0.3171, 0.8343, 0.8364], ["O", 0.6931, 0.4757, 0.6477], ["O", 0.8436, 0.0333, 0.327], ["Al", 0.5678, 0.9657, 0.631], ["O", 0.9778, 0.207, 0.6155], ["O", 0.8196, 0.3515, 0.5979], ["Al", 0.043, 0.4349, 0.4793], ["O", 0.5461, 0.216, 0.8448], ["O", 0.93, 0.6105, 0.5989], ["O", 0.421, 0.4144, 0.6577], ["Al", 0.9415, 0.7602, 0.4161], ["Al", 0.841, 0.3923, 0.4055], ["O", 0.4365, 0.6205, 0.5854], ["Al", 0.9726, 0.9779, 0.3438], ["O", 0.6522, 0.8684, 0.6258], ["O", 0.129, 0.3599, 0.4507], ["O", 0.4761, 0.961, 0.577], ["Al", 0.7074, 0.8662, 0.3949], ["Al", 0.0492, 0.8661, 0.8306], ["Al", 0.7581, 0.3101, 0.5309], ["Al", 0.6764, 0.1947, 0.7078], ["Al", 0.4079, 0.4507, 0.591], ["O", 0.7278, 0.6949, 0.5729], ["O", 0.0136, 0.907, 0.7681], ["O", 0.5926, 0.4557, 0.4541], ["O", 0.9536, 0.6938, 0.8362], ["Al", 0.7323, 0.0655, 0.285], ["O", 0.3585, 0.7772, 0.7802], ["Al", 0.0642, 0.6399, 0.5574], ["O", 0.9983, 0.1607, 0.8058], ["O", 0.3675, 0.5997, 0.7298], ["O", 0.5305, 0.201, 0.6784], ["O", 0.9537, 0.8342, 0.6633], ["N", 0.7153, 0.0977, 0.6616], ["Al", 0.4841, 0.9067, 0.3134], ["Al", 0.8679, 0.8178, 0.5359], ["O", 0.0296, 0.4256, 0.7728], ["Al", 0.909, 0.4623, 0.7529], ["Al", 0.0137, 0.0637, 0.4514], ["O", 0.5196, 0.667, 0.8156], ["O", 0.8659, 0.3548, 0.4728], ["H", 0.2551, 0.4272, 0.3204], ["H", 0.8241, 0.252, 0.2276], ["H", 0.6545, 0.4006, 0.269], ["H", 0.6053, 0.8245, 0.2532], ["H", 0.1649, 0.5963, 0.8673], ["H", 0.9443, 0.8647, 0.9091], ["H", 0.3037, 0.6555, 0.9001], ["H", 0.8333, 0.1327, 0.8465]]}, "definitions": "The barrier for holes is the channel's valence edge less the insulator's, and that for electrons is the insulator's conduction edge less the channel's. By our own rule, the glass's valence edge passes over one filled level for every 20 anions, which in oxides usually puts it 0.2 to 0.7 eV under the highest, and with nitrogen can put it further. Its conduction edge passes over up to as many empty levels that are spread over fewer than ten atoms.", "run_times": ["r²SCAN and HSE06 on the channel in our DFT code, 2 runs (3 to 12 atoms): 24 to 45 s each on 16 vCPUs (AMD EPYC, Intel Xeon).", "melt, quench and vibrations of the glass with PET-MAD, 6 runs (124 atoms): 1,336 to 3,092 s each on 4 vCPUs (AMD EPYC, Intel Xeon).", "r²SCAN relaxation of the glass in our DFT code, 6 runs (124 atoms): 96 to 401 s each on 16 vCPUs (AMD EPYC, Intel Xeon).", "levels of the glass in our DFT code, once with HSE06 and twice with dielectric-dependent PBE0, 6 runs (124 atoms): 102 to 258 s each on 16 vCPUs (AMD EPYC, Intel Xeon).", "melt and quench of the film with PET-MAD, 16 runs (160 atoms): 1,714 to 3,637 s each on 4 vCPUs (AMD EPYC).", "relaxation of the sheet on the film with PET-MAD and D3, 16 runs (196 atoms): 325 to 859 s each on 4 vCPUs (AMD EPYC, Intel Xeon).", "r²SCAN+rVV10 relaxation of the stack in our DFT code, 16 runs (196 atoms): 58 to 157 s each on 16 vCPUs (AMD EPYC, Intel Xeon)."]}